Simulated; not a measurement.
{"formula": "Cu8Ag", "space_group": "Immm", "property": "plasma frequency and Fermi velocity", "method": {"name": "r²SCAN", "program": "The DFT code and BoltzTraP2 26.3.1", "known_error": "In our tests on 28 metals, its plasma frequencies missed the measured ones by 13% in the median and were mostly too high, most of all in the magnets Fe and FeSn, at 1.7 and 2.6 times the measured."}, "notes": ["BoltzTraP2 interpolated the bands from 7115 irreducible k-points. The sums over the Fermi surface are at 300 K, without spin–orbit coupling. The plasma frequency is Drude's, unscreened. All electrons are taken to have one mean free path λ, which isn't calculated. Correlations that make electrons heavier are left out."], "structure": {"cell": {"a": 2.611, "b": 3.518, "c": 23.786}, "sites": [["Cu", "4i", 0, 0, 0.117], ["Cu", "4i", 0, 0, 0.2234], ["Cu", "4i", 0, 0, 0.3295], ["Cu", "4i", 0, 0, 0.4348], ["Ag", "2a", 0, 0, 0]], "relaxed_in": "r²SCAN", "starting_structure": "a calculated one from the Open Quantum Materials Database"}, "values": {"plasma_frequency_eV": 8.36, "rms_fermi_velocity_1e5_m_per_s": 10.8, "resistivity_times_mean_free_path_1e-16_ohm_m2": 7.79, "lowest_plasma_frequency_eV": 8.15, "highest_plasma_frequency_eV": 8.66, "resistivity_times_mean_free_path_along_best_axis_1e-16_ohm_m2": 7.34, "resistivity_times_mean_free_path_along_worst_axis_1e-16_ohm_m2": 8.2}, "ground_state": {"method": "r²SCAN", "program": "dft", "energy_above_hull_meV_per_atom": 45, "magnetic_order": "none"}, "notes_on_the_results": {"notes": ["The plasma frequency is 8.66 eV along b, 8.27 along c and 8.15 along a, with a root mean square of 8.36. On their own k-mesh, these sums have 0.28 states per eV and atom at the Fermi level.", "The resistivity times λ is 7.34 × 10⁻¹⁶ Ω m² along b, 7.87 along a and 8.20 along c, with a harmonic mean of 7.79."]}, "run_times": {"this_property": ["r²SCAN single point with band energies (9 atoms, 480 k-points, bands at 141 k-points): 15 s on 4 vCPUs (AMD EPYC).", "r²SCAN single point with band energies, 20 runs (9 atoms, 480 k-points): from 12 s (bands at 433 k-points) to 40 s (bands at 791 k-points) on 16 vCPUs, summing to 7.5 min.", "BoltzTraP2, band interpolation and Boltzmann transport, 4 runs (9 atoms, 8 bands): from 22 s (392 irreducible k-points) to 56 s (2,568 irreducible k-points) on 4 vCPUs (AMD EPYC), summing to 2.2 min.", "BoltzTraP2, band interpolation and Boltzmann transport (9 atoms, 8 bands, 7,115 irreducible k-points): 2.8 min on 32 vCPUs (AMD EPYC).", "Together these used 3.6 vCPU-hours."]}}